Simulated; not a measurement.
{"formula": "InTe2", "space_group": "C2/m", "property": "relaxed structure and formation energy", "method": {"name": "r²SCAN+rVV10", "program": "dft", "known_error": "On layered crystals in our tests, it missed measured formation enthalpies by 0.08 eV per atom and volumes by 1.9% on average. Its competing phases and elements may have used any of our builds. Put on one zero, their energies agreed within 0.13 meV per atom in nine of ten, but about one magnetic run in fifty ended in another state."}, "notes": ["The values with spin–orbit coupling rest on a further run, with no atom moved. All the others leave it out.", "The hull is built from a list of measured and predicted phases of these elements, in the same method. Most of those were relaxed by a learned potential and then loosely by DFT, which in a few left the potential's cell as it was.", "A label such as Te1 counts that element's sites, in the structure's order.", "The formation energy is relative to fcc In and trigonal Te.", "Our list of phases has no other structure of this formula, so none was compared."], "caution": "Some of these results are doubtful; see the notes after them.", "structure": {"cell": {"a": 7.838, "b": 4.217, "c": 11.866, "beta": 94.67}, "sites": [["In", "4i", 0.0116, 0, 0.2472], ["Te", "4i", 0.3199, 0, 0.874], ["Te", "4i", 0.3913, 0, 0.4034]], "relaxed_in": "r²SCAN+rVV10", "before_relaxation": {"source": "a calculated one from the Alexandria database", "space_group": "C2/m", "cell": {"a": 7.957, "b": 4.306, "c": 11.746, "beta": 93.28}, "sites": [["In", "4i", 0.0163, 0, 0.2451], ["Te", "4i", 0.311, 0, 0.8788], ["Te", "4i", 0.3906, 0, 0.4039]]}}, "values": {"formation_energy_eV_per_atom": -0.274, "energy_above_hull_meV_per_atom": 81, "cohesive_energy_eV_per_atom": 2.83, "band_gap_eV": 0.0, "states_at_fermi_level_per_eV_per_atom": 0.06, "unenhanced_sommerfeld_coefficient_mJ_per_K2_per_mol_of_atoms": 0.15, "density_g_per_cm3": 6.29, "volume_Å3_per_atom": 32.57, "magnetic_order": "none", "formation_energy_with_spin_orbit_eV_per_atom": -0.275, "band_gap_with_spin_orbit_eV": 0.0, "states_at_fermi_level_with_spin_orbit_per_eV_per_atom": 0.06, "dimensions_of_bonding": 2, "is_polar": false, "nearest_neighbours_Å": {"Te–Te": 2.74, "In–Te": 2.87}, "neighbours": {"In": "6 Te (5 at 2.87 to 3.01 and 1 at 3.38 Å)", "Te1": "3 In (1 at 2.87 and 2 at 2.93 Å)", "Te2": "1 Te at 2.74 Å and 3 In (2 at 3.01 and 1 at 3.38 Å)"}, "lowest_mixture_of_other_formulas": [{"formula": "In2Te5", "space_group": "I4/m", "share_of_atoms": 0.583, "formation_energy_eV_per_atom": -0.309, "structure_is_by_analogy": true}, {"formula": "In2Te3", "space_group": "Cc", "share_of_atoms": 0.417, "formation_energy_eV_per_atom": -0.42, "structure_is_from": "our own calculations"}], "energy_above_that_mixture_meV_per_atom": 81}, "notes_on_the_results": {"notes": ["DFT reaches this structure both by itself and after a learned potential has taken the relaxation's first steps. No distortion of lower symmetry was looked for, except any that an order of spins or orbitals brings, so the crystal may be unstable against one.", "The states at the Fermi level are averaged over about 0.1 eV. Its bands overlap so little that this average may be what gives it most of them, so they and the Sommerfeld coefficient are only rough.", "Through its 6 Te, In shares edges with 6 In.", "The strongest bonds, judged by their lengths, form layers, and the shortest contact between those is Te–Te at 3.89 Å.", "No moments survive from a start with parallel spins.", "Any gap is under 0.05 eV, as the valence and conduction bands touch or nearly do.", "With spin–orbit coupling any gap is at most 0.02 eV.", "Its bands, in r²SCAN+rVV10, touch or overlap only slightly, and that functional can close a real gap."]}, "run_times": {"relaxation_and_ground_state": ["The learned potential PET-MAD, first guess at the structure, which DFT may not use (6 atoms): 11 s on 4 vCPUs (AMD EPYC).", "r²SCAN+rVV10 single point, 3 runs (6 atoms): from 11 s (48 k-points, spin-polarised) to 12 s (200 k-points, light settings) on 4 vCPUs (AMD EPYC), summing to 35 s.", "r²SCAN+rVV10 single point (6 atoms, 200 k-points, spin-polarised, light settings): 7 s on 16 vCPUs (AMD EPYC).", "r²SCAN+rVV10 relaxation, 3 runs (6 atoms): from 12 s (80 k-points, 6 steps) to 27 s (540 k-points, 5 steps) on 16 vCPUs (AMD EPYC), summing to 55 s.", "r²SCAN+rVV10 relaxation (6 atoms, 48 k-points, 8 steps): 16 s on 4 vCPUs (AMD EPYC).", "r²SCAN+rVV10 single point with band energies, 3 runs (6 atoms, 240 k-points): from 6 s (bands at 46 k-points) to 23 s (bands at 1,086 k-points) on 16 vCPUs (AMD EPYC), summing to 45 s.", "r²SCAN+rVV10 single point with band energies (6 atoms, 240 k-points, bands at 37 k-points): 19 s on 4 vCPUs (AMD EPYC).", "r²SCAN+rVV10 single point with density of states (6 atoms, 98 k-points, 784-point k-mesh for the density of states): 10 s on 16 vCPUs (AMD EPYC).", "r²SCAN+rVV10+SOC single point with density of states (6 atoms, 98 k-points, 784-point k-mesh for the density of states): 90 s on 16 vCPUs (AMD EPYC).", "r²SCAN+rVV10+SOC single point with band energies (6 atoms, 98 k-points, bands at 14 k-points): 11 s on 16 vCPUs (AMD EPYC).", "Together these used 64 vCPU-minutes."]}}